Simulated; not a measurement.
{"formula": "RbBaBr3", "space_group": "Pnma", "property": "Bader charges", "method": {"name": "r²SCAN+rVV10, with Bader's analysis of the density", "program": "our DFT code", "known_error": "In our tests on over 100 crystals, our DFT code's and VASP's mean charges of an element differed by 0.01 e in the median, and by about 0.3 e at most, in perchlorates, where our DFT code's match a calculation with all the electrons."}, "notes": ["A Bader charge is not an oxidation state: in a salt it's usually smaller, and in an alloy it also counts how the atoms share the space.", "Our own script averages the atoms' charges, and gives any maximum of the density on a bond between two like atoms of a non-metal or metalloid to those atoms.", "The remaining notes are on the crystal's structure and ground state.", "The gap of a halide in r²SCAN+rVV10 is typically 25 to 35% too narrow, by our tests."], "values": {"mean_charges_e": {"Rb": 0.85, "Ba": 1.55, "Br": -0.8}, "mean_basin_volumes_Å3": {"Rb": 28.5, "Ba": 27.8, "Br": 42.9}}, "structure": {"cell": {"a": 8.487, "b": 4.874, "c": 18.001}, "sites": [["Rb", "4c", 0.1315, 0.25, 0.2033], ["Ba", "4c", 0.263, 0.25, 0.9527], ["Br", "4c", 0.0071, 0.25, 0.4018], ["Br", "4c", 0.1572, 0.25, 0.7842], ["Br", "4c", 0.367, 0.25, 0.5553]], "relaxed_in": "r²SCAN+rVV10", "starting_structure": "a calculated one from the Alexandria database"}, "ground_state": {"method": "r²SCAN+rVV10", "program": "our DFT code", "energy_above_hull_meV_per_atom": 20, "magnetic_order": "none"}, "run_times": {"this_property": ["Our DFT code, r²SCAN+rVV10 single point with Bader charges (20 atoms, 48 k-points): 21 s on 16 vCPUs (Intel Xeon)."]}}